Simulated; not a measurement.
{"formula": "RbAuZrS3", "space_group": "P2_1/m", "property": "Bader charges", "method": {"name": "r²SCAN+rVV10, with Bader's analysis of the density", "program": "our DFT code", "known_error": "In our tests on over 100 crystals, our DFT code's and VASP's mean charges of an element differed by 0.01 e in the median, and by about 0.3 e at most, in perchlorates, where our DFT code's match a calculation with all the electrons."}, "notes": ["Sites are numbered by element in the order of the structure's list, and are given only where an element's atoms differ by 0.05 e or more.", "A Bader charge is not an oxidation state: in a salt it's usually smaller, and in an alloy it also counts how the atoms share the space.", "Our own script averages the atoms' charges, and gives any maximum of the density on a bond between two like atoms of a non-metal or metalloid to those atoms.", "The values leave out spin–orbit coupling."], "caution": "The crystal's structure or ground state is in some doubt; see the notes after the results.", "structure": {"cell": {"a": 8.646, "b": 3.729, "c": 9.717, "beta": 110.79}, "sites": [["Rb", "2e", 0.2221, 0.25, 0.2421], ["Au", "2e", 0.1148, 0.25, 0.543], ["Zr", "2e", 0.6808, 0.25, 0.1549], ["S", "2e", 0.1254, 0.25, 0.8586], ["S", "2e", 0.54, 0.25, 0.8709], ["S", "2e", 0.6948, 0.25, 0.4226]], "relaxed_in": "r²SCAN+rVV10", "starting_structure": "a calculated one from the Alexandria database"}, "values": {"mean_charges_e": {"Rb": 0.83, "Au": 0.05, "Zr": 2.19, "S": -1.02}, "charges_of_unlike_sites_e": {"S1": -1.16, "S2": -1.2, "S3": -0.71}, "mean_basin_volumes_Å3": {"Rb": 26.5, "Au": 21.6, "Zr": 12.4, "S": 28.6}}, "ground_state": {"method": "r²SCAN+rVV10", "program": "our DFT code", "energy_above_hull_meV_per_atom": 9, "magnetic_order": "none"}, "notes_on_the_results": {"notes": ["The remaining notes are on the crystal's structure and ground state.", "At its size, the gap in r²SCAN+rVV10 is typically 20 to 40% too narrow, by our tests, and can be under half the real one."]}, "run_times": {"this_property": ["Our DFT code, r²SCAN+rVV10 single point with Bader charges (12 atoms, 140 k-points): 17 s on 16 vCPUs (Intel Xeon)."]}}